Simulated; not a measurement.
{"formula": "Ca8Mg2Ir", "space_group": "C2/m", "property": "plasma frequency and Fermi velocity", "method": {"name": "r²SCAN", "program": "The DFT code and BoltzTraP2 26.3.1", "known_error": "In our tests on 28 metals, its plasma frequencies missed the measured ones by 13% in the median and were mostly too high, most of all in the magnets Fe and FeSn, at 1.7 and 2.6 times the measured."}, "notes": ["BoltzTraP2 interpolated the bands from 3740 irreducible k-points. The sums over the Fermi surface are at 300 K, without spin–orbit coupling. The plasma frequency is Drude's, unscreened. All electrons are taken to have one mean free path λ, which isn't calculated. Correlations that make electrons heavier are left out."], "values": {"plasma_frequency_eV": 2.8, "rms_fermi_velocity_1e5_m_per_s": 3.4, "resistivity_times_mean_free_path_1e-16_ohm_m2": 23.3, "lowest_plasma_frequency_eV": 2.59, "highest_plasma_frequency_eV": 3.08, "resistivity_times_mean_free_path_along_best_axis_1e-16_ohm_m2": 19.2, "resistivity_times_mean_free_path_along_worst_axis_1e-16_ohm_m2": 26.9}, "structure": {"cell": {"a": 19.35, "b": 5.663, "c": 7.212, "beta": 110.55}, "sites": [["Ca", "4i", 0.0912, 0, 0.4019], ["Ca", "4i", 0.1366, 0, 0.946], ["Ca", "4i", 0.292, 0, 0.7192], ["Ca", "4i", 0.4855, 0, 0.2081], ["Mg", "4i", 0.3185, 0, 0.2781], ["Ir", "2a", 0, 0, 0]], "relaxed_in": "r²SCAN", "starting_structure": "a calculated one from the Alexandria database"}, "ground_state": {"method": "r²SCAN", "program": "dft", "energy_above_hull_meV_per_atom": 62, "magnetic_order": "none"}, "notes_on_the_results": {"notes": ["The plasma frequency is 3.08 eV along b, 2.71 at 12° from c and 2.59 at 12° from the normal to the bc plane, with a root mean square of 2.80. On their own k-mesh, these sums have 0.87 states per eV and atom at the Fermi level.", "The resistivity times λ is 19.2 × 10⁻¹⁶ Ω m² along b, 25.2 at 4° from c and 26.9 at 4° from the normal to the bc plane, with a harmonic mean of 23.3."]}, "run_times": {"this_property": ["r²SCAN single point with band energies, 10 runs (11 atoms, 144 k-points): from 14 s (bands at 58 k-points) to 67 s (bands at 1,870 k-points) on 16 vCPUs (AMD EPYC), summing to 5.7 min.", "BoltzTraP2, band interpolation and Boltzmann transport, 4 runs (11 atoms): from 3 s (8 bands, 58 irreducible k-points) to 11 s (9 bands, 1,214 irreducible k-points) on 4 vCPUs (AMD EPYC), summing to 21 s.", "BoltzTraP2, band interpolation and Boltzmann transport (11 atoms, 9 bands, 3,740 irreducible k-points): 50 s on 32 vCPUs (AMD EPYC).", "Together these used 2.0 vCPU-hours."]}}